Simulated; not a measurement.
{"formula": "CdSnAs2", "space_group": "I-42d", "property": "relaxed structure and ground state", "method": {"name": "revPBE", "program": "dft", "in_general": "The crystal is relaxed with density functional theory in a plane-wave PAW code, using revPBE, a GGA functional, with spin. DFT starts from a learned potential's guess (PET-MAD or PET-OMat) where that lies near the starting structure, and from the starting structure too where the guess goes far. A few collinear magnetic orders are tried wherever a moment survives, and the relaxation keeps the starting symmetry unless such an order lowers it. All this is at 0 K, for perfectly ordered crystals, without zero-point energy, spin–orbit coupling, a Hubbard U or long-range dispersion forces."}, "structure": {"cell": {"a": 6.27, "c": 12.276}, "sites": [["Cd", "4a", 0, 0, 0], ["Sn", "4b", 0, 0, 0.5], ["As", "8d", 0.2542, 0.25, 0.125]], "relaxed_in": "revPBE", "starting_structure": "a calculated one from the Materials Project", "before_relaxation": {"space_group": "I-42d", "cell": {"a": 6.146, "c": 12.042}, "sites": [["Cd", "4a", 0, 0, 0], ["Sn", "4b", 0, 0, 0.5], ["As", "8d", 0.2546, 0.25, 0.125]]}}, "values": {"volume_Å3_per_atom": 30.16, "density_g_per_cm3": 5.24, "formation_energy_eV_per_atom": -0.124, "band_gap_eV": 0.0, "magnetic_order": "none"}, "notes_on_the_results": {"notes": ["Relaxed CdSnAs₂: space group I-42d, 8 atoms in the primitive cell, 30.16 Å³ per atom, 5.24 g/cm³", "Neighbours: Cd has 4 As at 2.71 Å [CdAs₄ tetrahedron]. Sn has 4 As at 2.68 Å [SnAs₄ tetrahedron]. As has 2 Sn at 2.68 Å and 2 Cd at 2.71 Å.", "Formation energy: −0.124 eV per atom, from hcp Cd (space group P6_3/mmc), grey Sn (space group Fd-3m) and grey As (space group R-3m).", "Magnetism: no moments survive from a start with parallel spins.", "Band gap (revPBE): none, or under 0.05 eV, as the valence and conduction bands touch or nearly do. They are at most 0.02 eV apart, and the search goes no further. The density of states at the Fermi level, averaged over about 0.1 eV, is under 0.02 per eV per atom."]}, "run_times": {"this_calculation": ["revPBE single point, 5 runs (8 atoms): from 4 s (75 k-points, light settings) to 16 s (36 k-points, spin-polarised) on 4 vCPUs, summing to 38 s.", "revPBE relaxation (8 atoms, 75 k-points, 5 steps): 37 s on 4 vCPUs (Intel Xeon).", "revPBE single point with band energies, 4 runs (8 atoms, 5×5×5 k-mesh): from 9 s (bands at 12 k-points) to 28 s (bands at 61 k-points) on 4 vCPUs, summing to 64 s.", "revPBE single point with band energies (8 atoms, 5×5×5 k-mesh, bands at 303 k-points): 14 s on 16 vCPUs (AMD EPYC).", "Together these used 13 vCPU-minutes."]}}